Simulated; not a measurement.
{"property": "hyperfine couplings of a paramagnetic defect, as ESR and ENDOR would see them", "host": "β-Ga₂O₃", "formula": "Ga2O3", "defect": "Al on a site of Ga next to Zn on a site of Ga", "symbol": "Al_Ga–Zn_Ga", "charge": 0, "spin_S": "1/2", "lies_on": "site 1 of Ga's 2 kinds (4 O at a mean 1.84 Å in the crystal) and site 2 of Ga's 2 kinds (6 O at a mean 2.00 Å in the crystal)", "method": "Every coupling is calculated by DFT, and not measured, in the plane-wave PAW program VASP 6.6.1 (a patched build), with the tensors as in Szász, Hornos, Marsman and Gali (Phys. Rev. B 88, 075202). Each is under its method's name: the screened hybrid HSE06; DD-PBE0, an unscreened hybrid with a share of 1/ε∞ = 0.265 of exact exchange (with ε∞ from r²SCAN in our DFT code); the meta-GGA r²SCAN; or the GGA PBEsol. With less exact exchange a trapped carrier tends to spread further. The cell has 170 sites, on r²SCAN's lattice from our DFT code, with the Γ point alone, a cutoff of 405 eV and the PAW files Al_GW, Ga_d_GW, O and Zn_GW. The starting structure and the spin came from an earlier search over sites, shapes and spins, in r²SCAN and HSE06 in our DFT code. HSE06 relaxed it at that spin, aiming at forces under 0.05 eV/Å. Each method was then made self-consistent at that one structure and spin, from HSE06's orbitals. The contact term includes VASP's perturbative term for the core's polarisation at O, which VASP finds with a GGA's potential in every method. It leaves out the frozen core's polarisation at Al, Ga and Zn. The calculation is scalar-relativistic, with no spin–orbit coupling, and so has no g shift and no orbital term. It has no vibrations either. Nuclear spins, moments and abundances are from EasySpin's table, after Stone (IAEA INDC(NDS)-0658 and 0650). For Zn the quadrupole moment is from Stone's later table (INDC(NDS)-0833).", "lab_check": "For nuclei other than transition-metal guests' own, the method passed its check against 73 measured couplings of 45 centres: HSE06's median error in a coupling's size was 7%, with 65 within 30%. DD-PBE0's was 7%, r²SCAN's 10% and PBEsol's 19%. HSE06's median error in 16 measured quadrupole couplings' sizes was 8%, and 58 of 71 centres had the point group of their source's model. Signs weren't checked, and many of the measured values were read from abstracts or from others' tables. Another 8 measured centres have no finished calculation.", "known_error": "In tests in HSE06 on a few centres, the largest coupling of the atom with the most spin changed by up to 7% in a cell twice as large (5 centres, in SiC, AlN, Si₃N₄ and HfO₂), by up to 3% with a higher cutoff and finer grids (9 centres), and by under 1% when relaxed further (10). In the first two of those tests, weaker couplings changed by up to 11% and 6%. All of those were at the Γ point. For five more centres in smaller cells of InGaZnO₄, In₂O₃ and ZnO, three of them at a mean-value point, the higher cutoff and finer grids changed none by over 4%. In narrower gaps the spin reaches further, and the errors are larger: for Se⁺ in Si, in PBEsol, 512 sites on a mesh changed the nearest Si's coupling by about 20%, and a weaker one by over a factor of two. Each PAW file was tested on a few small radicals or free ions, against all-electron X2C in PySCF in the same functional, with the coupling's operator by our own code. Each isotope below has VASP's error in a for the worst test with s-like spin, and for the worst with pure p or d spin, whose a comes from polarisation alone, where there was such a test. Those errors are percentages of the all-electron HSE06 value, and a positive one lies on the side away from zero. With p or d spin, much of r²SCAN's and PBEsol's difference from HSE06 in a is this error in the core's treatment, so b and the atoms' spins compare the functionals more fairly. The field gradients weren't tested in that way. Quadrupole couplings of B, Zn, Ga, Ge and In may be somewhat off. Searching 61 defects again, with three times the random moves, found a lower state at 7 of their 183 stable charges (4%).", "definitions": "Couplings are for H = S·A·I, with the state's whole spin S, and include the sign of the isotope's magnetic moment. The isotropic part a is the contact term. The axial part b is half of the dipolar principal value of largest size, so an axial tensor has a + 2b along its axis and a − b across it. At g = 2, 28.0 MHz splits a line by 1 mT. Vzz is the electric field gradient's principal value of largest size, and η is |Vxx − Vyy|/|Vzz|. In the methods other than HSE06, b and Vzz are from the principal values whose axes lie nearest to HSE06's. An atom's spin is the net spin, in electrons, of all the space that is nearer to it than to any other atom, so a vacancy's is shared among its neighbours. The parts by angular momentum are those within its PAW sphere, which misses much of a diffuse orbital and can take in some of a neighbour's. Places are in Å from the defect's middle. They and the axes are in the Cartesian frame of the primitive cell below. A small v is a vacancy.", "notes": ["The quadrupole coupling of Al may be somewhat too small, through its PAW file."], "structure_in_HSE06": {"in_words": "One Zn lies on a 4-fold site of Ga, with 4 O at 1.89 to 2.03 Å. One Al lies on a 6-fold site of Ga, with 6 O at 1.87 to 1.99 Å. Those two atoms are 3.52 Å apart.", "atoms_as_element_x_y_z_spin": ["Zn -1.53 0.79 -0.35 0.00", "Al 1.53 -0.79 0.35 -0.01", "O 1.73 0.64 -0.84 0.02", "O 1.72 -2.23 -0.84 0.03", "O 3.32 -0.79 0.94 0.00", "O -1.94 0.73 -2.19 0.01", "O -0.42 2.31 -0.02 0.00", "O -2.88 0.73 1.03 0.00", "O -0.41 -0.85 0.12 0.73", "O 1.30 0.66 1.67 0.00", "O 1.30 -2.26 1.67 0.00"]}, "spin_on_all_atoms_by_element": {"HSE06": {"Al": -0.01, "Ga": -0.02, "O": 1.02, "Zn": 0.0}, "DD-PBE0": {"Al": -0.01, "Ga": -0.02, "O": 1.02, "Zn": 0.0}, "r²SCAN": {"Al": -0.01, "Ga": -0.02, "O": 1.01, "Zn": 0.01}, "PBEsol": {"Al": 0.0, "Ga": -0.01, "O": 1.0, "Zn": 0.02}}, "isotopes": {"²⁷Al": {"I": "5/2", "γ/2π_MHz/T": 11.103, "Q_barn": 0.1466, "natural_abundance_percent": 100.0, "tests_on_radicals": {"with s-like spin": {"all_electron_a_in_HSE06_MHz": 640, "VASP's_error_percent": {"HSE06": -1, "r²SCAN": -5, "PBEsol": 0}}, "with pure p spin": {"all_electron_a_in_HSE06_MHz": -118, "VASP's_error_percent": {"HSE06": 4, "r²SCAN": 11, "PBEsol": -4}}, "VASP's_error_in_b_in_HSE06_percent": 0}}, "⁶⁷Zn": {"I": "5/2", "γ/2π_MHz/T": 2.669, "Q_barn": 0.122, "natural_abundance_percent": 4.1, "tests_on_radicals": {"with s-like spin": {"all_electron_a_in_HSE06_MHz": 577, "VASP's_error_percent": {"HSE06": -2, "r²SCAN": -1, "PBEsol": 0}}, "VASP's_error_in_b_in_HSE06_percent": 3}}, "¹⁷O": {"I": "5/2", "γ/2π_MHz/T": -5.774, "Q_barn": -0.0256, "natural_abundance_percent": 0.038, "tests_on_radicals": {"with s-like spin": {"all_electron_a_in_HSE06_MHz": -275, "VASP's_error_percent": {"HSE06": 3, "r²SCAN": 15, "PBEsol": 6}}, "with pure p spin": {"all_electron_a_in_HSE06_MHz": -58.8, "VASP's_error_percent": {"HSE06": 5, "r²SCAN": 69, "PBEsol": 19}}, "VASP's_error_in_b_in_HSE06_percent": 2}}, "⁶⁹Ga": {"I": "3/2", "γ/2π_MHz/T": 10.248, "Q_barn": 0.171, "natural_abundance_percent": 60.108, "tests_on_radicals": {"with s-like spin": {"all_electron_a_in_HSE06_MHz": 1783, "VASP's_error_percent": {"HSE06": -1, "r²SCAN": -3, "PBEsol": 0}}, "with pure p spin": {"all_electron_a_in_HSE06_MHz": -310, "VASP's_error_percent": {"HSE06": 22, "r²SCAN": 31, "PBEsol": 5}}, "VASP's_error_in_b_in_HSE06_percent": -2}}}, "about_the_shells": "No symmetry was imposed on the runs. The approximate point group has those of the crystal's operations that keep the nearby atoms within 0.07 Å (0.2 Å in a flexible network, if its bonds match), and the main spins and their couplings within 15%, in HSE06 or on a mesh if one was run. Spins and tensors are averaged over it, since the supercell and its k-point often have less symmetry than the defect. Where they split like nuclei by more than that, the group found is too low. A shell is the nuclei of one element that lie about as far from the defect's middle and whose principal values match within about 5% of the largest, by symmetry or by chance. Its values are their mean, and its place, neighbours and axis are those of one of them. Only the defect's own atoms, those with the most spin and the most strongly coupled are given, and none that lies nearly as close to the defect's image in the next cell. The values are for one frozen structure, whose spin can be gathered on fewer atoms than ESR finds. A real centre that hops or tunnels between like distortions shows their average, and one on another of the host's sites may differ.", "approximate_point_group": "C1", "shells": [{"nucleus": "²⁷Al", "count": 1, "role": "the defect's own", "place_Å": "1.53 -0.79 0.35", "from_the_nearest_atom_with_the_most_spin_Å": 1.96, "neighbours": "6 O at 1.87 to 1.99 Å", "spin_on_each_atom": {"HSE06": -0.006, "DD-PBE0": -0.006, "r²SCAN": -0.006, "PBEsol": -0.004}, "spin_in_its_sphere_in_HSE06": {"s": -0.002, "p": -0.003, "d": -0.001}, "isotropic_a_MHz": {"HSE06": -16.8, "DD-PBE0": -16.8, "r²SCAN": -16.1, "PBEsol": -13.3}, "axial_b_MHz": {"HSE06": 1.01, "DD-PBE0": 1.03, "r²SCAN": 0.75, "PBEsol": 0.62}, "principal_values_in_HSE06_MHz": [-17.8, -17.7, -14.7], "axis_of_b_in_HSE06": "1.00 0.02 0.03", "quadrupole_coupling_eQVzz/h_MHz": {"HSE06": 2.73, "DD-PBE0": 2.76, "r²SCAN": 2.45, "PBEsol": 2.53}, "η_in_HSE06": 0.75}, {"nucleus": "⁶⁷Zn", "count": 1, "role": "the defect's own", "place_Å": "-1.53 0.79 -0.35", "from_the_nearest_atom_with_the_most_spin_Å": 2.03, "neighbours": "4 O at 1.89 to 2.03 Å", "spin_on_each_atom": {"HSE06": 0.003, "DD-PBE0": 0.002, "r²SCAN": 0.012, "PBEsol": 0.018}, "spin_in_its_sphere_in_HSE06": {"s": -0.003, "p": -0.005, "d": 0.011}, "isotropic_a_MHz": {"HSE06": -10.4, "DD-PBE0": -10.2, "r²SCAN": -12.0, "PBEsol": -11.1}, "axial_b_MHz": {"HSE06": -1.22, "DD-PBE0": -1.18, "r²SCAN": -2.17, "PBEsol": -2.6}, "principal_values_in_HSE06_MHz": [-12.8, -9.47, -8.85], "axis_of_b_in_HSE06": "0.60 0.80 0.09", "quadrupole_coupling_eQVzz/h_MHz": {"HSE06": 22.7, "DD-PBE0": 23.0, "r²SCAN": 20.7, "PBEsol": 18.0}, "η_in_HSE06": 0.45}, {"nucleus": "¹⁷O", "count": 1, "role": "the one with the most spin in HSE06", "place_Å": "-0.41 -0.85 0.12", "neighbours": "1 Ga at 1.91 Å, 1 Al at 1.96 Å and 1 Zn at 2.03 Å", "spin_on_each_atom": {"HSE06": 0.731, "DD-PBE0": 0.745, "r²SCAN": 0.615, "PBEsol": 0.489}, "spin_in_its_sphere_in_HSE06": {"s": 0.013, "p": 0.607}, "isotropic_a_MHz": {"HSE06": -64.5, "DD-PBE0": -66.0, "r²SCAN": -91.0, "PBEsol": -29.6}, "core's_part_of_a_in_HSE06_MHz": 97.7, "axial_b_MHz": {"HSE06": -114, "DD-PBE0": -116, "r²SCAN": -97.0, "PBEsol": -75.3}, "principal_values_in_HSE06_MHz": [-292, 49.9, 49.2], "axis_of_b_in_HSE06": "-0.26 0.00 0.97", "quadrupole_coupling_eQVzz/h_MHz": {"HSE06": -10.4, "DD-PBE0": -10.7, "r²SCAN": -7.76, "PBEsol": -4.6}, "η_in_HSE06": 0.33}, {"nucleus": "¹⁷O", "count": 1, "place_Å": "-1.02 -0.79 2.49", "from_the_nearest_atom_with_the_most_spin_Å": 2.45, "neighbours": "3 Ga at 1.86 to 2.00 Å", "spin_on_each_atom": {"HSE06": 0.191, "DD-PBE0": 0.184, "r²SCAN": 0.21, "PBEsol": 0.204}, "spin_in_its_sphere_in_HSE06": {"s": 0.006, "p": 0.17}, "isotropic_a_MHz": {"HSE06": -41.8, "DD-PBE0": -42.1, "r²SCAN": -46.0, "PBEsol": -25.5}, "core's_part_of_a_in_HSE06_MHz": 28.0, "axial_b_MHz": {"HSE06": -32.8, "DD-PBE0": -31.7, "r²SCAN": -34.9, "PBEsol": -32.5}, "principal_values_in_HSE06_MHz": [-107, -9.02, -8.95], "axis_of_b_in_HSE06": "-0.24 0.02 0.97", "quadrupole_coupling_eQVzz/h_MHz": {"HSE06": 2.04, "DD-PBE0": 2.16, "r²SCAN": 1.76, "PBEsol": 2.14}, "η_in_HSE06": 0.08}, {"nucleus": "⁶⁹Ga", "count": 1, "place_Å": "-1.51 -2.35 -0.33", "from_the_nearest_atom_with_the_most_spin_Å": 1.91, "neighbours": "4 O at 1.81 to 1.91 Å", "spin_on_each_atom": {"HSE06": -0.006, "DD-PBE0": -0.006, "r²SCAN": -0.006, "PBEsol": -0.004}, "spin_in_its_sphere_in_HSE06": {"s": -0.004, "p": -0.009, "d": 0.003}, "isotropic_a_MHz": {"HSE06": -65.3, "DD-PBE0": -65.2, "r²SCAN": -65.0, "PBEsol": -51.3}, "axial_b_MHz": {"HSE06": -1.14, "DD-PBE0": -1.16, "r²SCAN": -1.34, "PBEsol": -1.15}, "principal_values_in_HSE06_MHz": [-67.6, -65.0, -63.3], "axis_of_b_in_HSE06": "0.15 0.99 0.07", "quadrupole_coupling_eQVzz/h_MHz": {"HSE06": 29.4, "DD-PBE0": 29.9, "r²SCAN": 25.5, "PBEsol": 22.3}, "η_in_HSE06": 0.74}, {"nucleus": "⁶⁹Ga", "count": 1, "place_Å": "-0.05 0.74 2.95", "from_the_nearest_atom_with_the_most_spin_Å": 3.26, "neighbours": "4 O at 1.83 to 1.87 Å", "spin_on_each_atom": {"HSE06": -0.002, "DD-PBE0": -0.002, "r²SCAN": -0.002, "PBEsol": -0.001}, "spin_in_its_sphere_in_HSE06": {"s": -0.001, "p": -0.002, "d": 0.001}, "isotropic_a_MHz": {"HSE06": -23.5, "DD-PBE0": -22.8, "r²SCAN": -29.2, "PBEsol": -25.4}, "axial_b_MHz": {"HSE06": 0.55, "DD-PBE0": 0.54, "r²SCAN": 0.73, "PBEsol": 0.81}, "principal_values_in_HSE06_MHz": [-24.3, -23.8, -22.4], "axis_of_b_in_HSE06": "-0.13 0.26 0.96", "quadrupole_coupling_eQVzz/h_MHz": {"HSE06": 19.6, "DD-PBE0": 19.6, "r²SCAN": 19.0, "PBEsol": 18.5}, "η_in_HSE06": 0.7}, {"nucleus": "⁶⁹Ga", "count": 1, "place_Å": "-0.04 -2.31 2.96", "from_the_nearest_atom_with_the_most_spin_Å": 3.22, "neighbours": "4 O at 1.83 to 1.86 Å", "spin_on_each_atom": {"HSE06": -0.003, "DD-PBE0": -0.003, "r²SCAN": -0.003, "PBEsol": -0.001}, "spin_in_its_sphere_in_HSE06": {"s": -0.001, "p": -0.002, "d": 0.001}, "isotropic_a_MHz": {"HSE06": -22.5, "DD-PBE0": -21.7, "r²SCAN": -27.7, "PBEsol": -23.0}, "axial_b_MHz": {"HSE06": 0.59, "DD-PBE0": 0.59, "r²SCAN": 0.73, "PBEsol": 0.71}, "principal_values_in_HSE06_MHz": [-23.2, -22.9, -21.3], "axis_of_b_in_HSE06": "-0.17 -0.24 0.96", "quadrupole_coupling_eQVzz/h_MHz": {"HSE06": 18.6, "DD-PBE0": 18.6, "r²SCAN": 18.1, "PBEsol": 17.8}, "η_in_HSE06": 0.89}, {"nucleus": "⁶⁹Ga", "count": 1, "place_Å": "-3.02 -0.76 2.35", "from_the_nearest_atom_with_the_most_spin_Å": 3.43, "neighbours": "6 O at 1.93 to 2.09 Å", "spin_on_each_atom": {"HSE06": -0.002, "DD-PBE0": -0.002, "r²SCAN": -0.002, "PBEsol": -0.002}, "spin_in_its_sphere_in_HSE06": {"s": -0.001, "p": -0.002}, "isotropic_a_MHz": {"HSE06": -15.8, "DD-PBE0": -15.2, "r²SCAN": -20.0, "PBEsol": -18.0}, "axial_b_MHz": {"HSE06": 0.38, "DD-PBE0": 0.38, "r²SCAN": 0.4, "PBEsol": 0.34}, "principal_values_in_HSE06_MHz": [-16.3, -16.1, -15.0], "axis_of_b_in_HSE06": "-0.67 0.04 0.74", "quadrupole_coupling_eQVzz/h_MHz": {"HSE06": -14.3, "DD-PBE0": -14.3, "r²SCAN": -13.6, "PBEsol": -13.1}, "η_in_HSE06": 0.29}], "agreement_between_methods": {"about": "Each is against HSE06. The overlap is 1 − Σ|s − s′|/Σ(|s| + |s′|) over all atoms, and is 1 where their spins are the same. The counts and the mean are over the shells above that have a principal value of 5 MHz or more in HSE06, and the mean is of the changes' sizes, in the principal value whose axis lies nearest to that of HSE06's largest. DD-PBE0 has nearly HSE06's share of exact exchange in this host, so their agreement is little test.", "DD-PBE0": {"overlap_of_the_atoms'_spins": 0.99, "shells_with_the_same_sign_of_a": "8 of 8", "same_strongest_shell": true, "mean_change_in_the_largest_principal_value_percent": 2}, "r²SCAN": {"overlap_of_the_atoms'_spins": 0.89, "shells_with_the_same_sign_of_a": "8 of 8", "same_strongest_shell": true, "mean_change_in_the_largest_principal_value_percent": 15}, "PBEsol": {"overlap_of_the_atoms'_spins": 0.77, "shells_with_the_same_sign_of_a": "8 of 8", "same_strongest_shell": true, "mean_change_in_the_largest_principal_value_percent": 19}}, "host_crystal": {"space_group": "C2/m", "primitive_cell_Å": ["0.0000 3.0398 0.0000", "-1.3888 0.0000 5.6410", "6.1283 -1.5199 0.0022"], "supercell_matrix": [[-2, -2, -1], [-4, 1, 0], [1, -1, -2]], "nearest_image_Å": 12.6}, "run_times": ["a rough start in PBEsol or PBEsol+U, an HSE06 relaxation, and the couplings in HSE06 and then in the three other methods, in VASP (170 atoms): 9,402 s on 32 vCPUs (AMD EPYC)."]}